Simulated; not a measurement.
{"formula": "Gd2FeCoSi2", "space_group": "P-4m2", "property": "relaxed structure and formation energy", "method": {"name": "r²SCAN", "program": "dft", "known_error": "On magnetic metals in our tests, it missed measured formation enthalpies by 0.08 eV per atom and volumes by 2% on average. Its competing phases and elements may have used any of our builds. Put on one zero, their energies agreed within 0.13 meV per atom in nine of ten, but about one magnetic run in fifty ended in another state."}, "notes": ["A learned potential took the relaxation's first steps, and DFT finished it. No distortion of lower symmetry was looked for, except any that an order of spins or orbitals brings, so the crystal may be unstable against one.", "The hull is built from a list of measured and predicted phases of these elements, in the same method. Most of those were relaxed by a learned potential and then loosely by DFT, which in a few left the potential's cell as it was.", "In our tests the cohesive energies of 22 transition metals missed by 0.4 eV per atom on average, and a compound carries its elements' errors in proportion.", "The states at the Fermi level are averaged over about 0.1 eV.", "Our list of phases has no other structure of this formula, so none was compared.", "r²SCAN puts the magnetic metals Cr, Fe and Co too low in energy beside many of their compounds, so one that has been made can seem unstable, most of all where that element is among its competing phases. In our tests, the formation energies of CoSb, Co₂P, Zr₂Co, HfCo₂, FeGe, FeSi and Cr₃Si lay about 0.1 to 0.2 eV per atom above measured ones, but those of Pt's alloys with Cr or Fe (CrPt₃, FePt, FePt₃ and Fe₃Pt) lay about as far below.", "r²SCAN can give a metal moments that are too large, or that the real one lacks, and can choose the wrong order."], "values": {"formation_energy_eV_per_atom": -0.584, "energy_above_hull_meV_per_atom": 59, "cohesive_energy_eV_per_atom": 5.05, "band_gap_eV": 0.0, "states_at_fermi_level_per_eV_per_atom": 0.69, "unenhanced_sommerfeld_coefficient_mJ_per_K2_per_mol_of_atoms": 1.62, "density_g_per_cm3": 7.47, "volume_Å3_per_atom": 17.98, "magnetic_order": "ferrimagnetic", "kind_of_order_is_decided_in_this_method": true, "net_moment_μB_per_formula_unit": 14.25, "dimensions_of_bonding": 3, "is_polar": false, "nearest_neighbours_Å": {"Co–Si": 2.34, "Fe–Si": 2.34, "Gd–Fe": 2.94}, "neighbours": {"Gd": "2 Fe at 2.94 Å, 2 Co at 2.94 Å, 6 Si (4 at 3.00, 1 at 3.31 and 1 at 3.33 Å) and 4 Gd at 3.71 Å", "Fe": "4 Si at 2.34 Å, 4 Co at 2.85 Å and 4 Gd at 2.94 Å", "Co": "4 Si at 2.34 Å, 4 Fe at 2.85 Å and 4 Gd at 2.94 Å", "Si": "2 Fe at 2.34 Å, 2 Co at 2.34 Å and 6 Gd (4 at 3.00, 1 at 3.31 and 1 at 3.33 Å)"}, "shortest_distances_of_other_pairs_Å": {"Si–Si": 3.72}, "lowest_mixture_of_other_formulas": [{"formula": "GdSi", "space_group": "Cmcm", "share_of_atoms": 0.444, "formation_energy_eV_per_atom": -0.85, "structure_is_by_analogy": true}, {"formula": "Fe9Co7", "space_group": "Pm-3m", "share_of_atoms": 0.296, "formation_energy_eV_per_atom": -0.205, "structure_is_from": "the Materials Project"}, {"formula": "Gd5Si4", "space_group": "Pnma", "share_of_atoms": 0.167, "formation_energy_eV_per_atom": -0.817, "structure_is_from": "the Materials Project"}, {"formula": "GdCo2Si2", "space_group": "I4/mmm", "share_of_atoms": 0.093, "formation_energy_eV_per_atom": -0.726, "structure_is_from": "the Materials Project"}], "energy_above_that_mixture_meV_per_atom": 59}, "structure": {"cell": {"a": 4.029, "c": 6.643}, "sites": [["Gd", "2g", 0, 0.5, 0.3215], ["Fe", "1a", 0, 0, 0], ["Co", "1b", 0.5, 0.5, 0], ["Si", "2g", 0, 0.5, 0.8198]], "relaxed_in": "r²SCAN", "before_relaxation": {"source": "a calculated one from the Open Quantum Materials Database", "space_group": "P-4m2", "cell": {"a": 3.985, "c": 6.705}, "sites": [["Gd", "2g", 0, 0.5, 0.3179], ["Fe", "1a", 0, 0, 0], ["Co", "1b", 0.5, 0.5, 0], ["Si", "2g", 0, 0.5, 0.8203]]}}, "notes_on_the_results": {"notes": ["The formation energy is relative to ferromagnetic hcp Gd, ferromagnetic bcc Fe, ferromagnetic fcc Co (lower in r²SCAN than its usual form) and diamond Si.", "The GdSi in the mixture lies 12 meV per atom below a measured form, which is in space group Pnma (COD 9007791)."]}, "run_times": {"relaxation_and_ground_state": ["The learned potential PET-OMat, first guess at the structure, which DFT may not use (6 atoms): 9 s on 4 vCPUs (AMD EPYC).", "r²SCAN single point (6 atoms, 96 k-points, spin-polarised): 56 s on 4 vCPUs (AMD EPYC).", "r²SCAN relaxation, 7 runs (spin-polarised): from 9 s (6 atoms, 294 k-points, 6 steps) to 49 s (12 atoms, 200 k-points, 6 steps) on 16 vCPUs (AMD EPYC), summing to 2.4 min.", "r²SCAN single point, 19 runs (spin-polarised): from 7 s (6 atoms, 294 k-points, light settings) to 26 s (6 atoms, 800 k-points) on 4 vCPUs (AMD EPYC), summing to 4.2 min.", "r²SCAN single point, 6 runs (12 atoms, spin-polarised): from 10 s to 21 s (both of those: 400 k-points) on 16 vCPUs (AMD EPYC), summing to 87 s.", "r²SCAN single point with band energies (6 atoms, 800 k-points, bands at 193 k-points, spin-polarised): 10 s on 16 vCPUs (AMD EPYC).", "Together these used 85 vCPU-minutes."]}}